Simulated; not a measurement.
{"material": "amorphous Hf₅₅Ta₃₈Si₇ oxide", "family": "amorphous high-κ oxides", "design": {"base": "Hf", "second": "Ta", "second_percent": 38, "third": "Si", "third_percent": 7, "fourth": null, "fourth_percent": 0, "nitrogen": 0}, "nominal_atomic_percent": {"Hf": 17.24, "O": 68.65, "Si": 2.19, "Ta": 11.91}, "method": "One cell of this glass, which learned potentials quenched from the melt and DFT then relaxed. One cell's values scatter about the glass's. Springs kept the hot anions from pairing. So fast a quench leaves more disorder than a real glass has, and the composition may really crystallise or unmix. VASP then calculated the cells in r²SCAN+rVV10 at one k-point, without spin. A cell counts as relaxed if no force is over 0.15 eV/Å. A learned potential proposes how the ions follow a strain or a field, and directions in which it slides are pinned. That can leave one cell's modulus a fifth too high. The moduli are Voigt's averages, an upper bound. Neighbours are counted within 1.32 times the cation's usual distance to its three nearest anions, and their means are over the cations. The mean bond length averages each kind of bond's median. The formation energy is from the elements' crystals and molecules, whose runs had their own cutoff and k-meshes, with no correction. The electrons' responses are plain r²SCAN's. The spectrum is of independent electrons on a finer mesh, with the empty bands raised by HSE06's shift. Tauc's line is fitted where α is 30,000 to 200,000 per cm, and no gap is given where it ends well below the cells' lowest transitions. The index is at 633 nm, from ε∞ in a finite field, with that spectrum's dispersion.", "check_against_measurements": {"summary": "Against measurements on dense films and bulk glasses of oxides and oxynitrides, this method's mean error, and its root-mean-square error in a change, were: density 1% low and 5% (45 cases); Young's modulus 18% low and 21% (29 cases); index 1% high and 3% (34 cases); dielectric constant κ 3% low and 37% (76 cases); Tauc gap 13% low and 23% (31 cases, and 1 with no value). Over amorphous materials of all sorts, they were 1% high and 2% for 50 bond lengths, and 1% high and 13% for 53 coordination numbers. No formation energy or thermal conductivity was compared.", "properties": {"density": {"bar": "met", "least_change_taken_as_resolved": "12%"}, "Young's modulus": {"bar": "missed, with an error in a change of 21% (23% among films), against a bar of 11% and 64% for predicting no change", "least_change_taken_as_resolved": "26%"}, "refractive index": {"bar": "missed, with an error in a change of 4.1% among films, against a bar of 3.5% and 19% for predicting no change", "least_change_taken_as_resolved": "7%"}, "dielectric constant κ": {"bar": "missed, with an error in a change of 37% (45% among films), against a bar of 15% and 90% for predicting no change", "least_change_taken_as_resolved": "57%"}, "Tauc gap": {"bar": "missed, with an error in a change of 23%, against a bar of 9% and 39% for predicting no change", "least_change_taken_as_resolved": "26%"}, "mean bond length": {"bar": "missed, with an error in a change of 2.7% among films, against a bar of 2% and 22% for predicting no change", "least_change_taken_as_resolved": "4%"}, "mean coordination number": {"bar": "missed, with an error in a change of 13% (15% among films), against a bar of 10% and 69% for predicting no change", "least_change_taken_as_resolved": "17%"}}}, "atoms_in_the_cell": {"Hf": 17, "O": 68, "Si": 2, "Ta": 12}, "density_g_per_cm3": 7.914, "youngs_modulus_gpa": 109.611, "mean_coordination": 5.903, "mean_bond_length_angstrom": 2.027, "formation_energy_ev_per_atom": -3.354, "static_dielectric_constant": 15.681, "refractive_index": 2.02, "tauc_gap_ev": 4.975, "bulk_modulus_gpa": 77.877, "shear_modulus_gpa": 43.31, "electronic_dielectric_constant": 3.945, "hse06_gap_between_levels_at_gamma_ev": 4.784, "failures": [], "structure_from_the_learned_potential": {"cubic_cell_side_angstrom": 11.124, "positions_angstrom": {"Hf": [[9.541, 8.468, 10.959], [0.044, 4.422, 8.088], [6.181, 0.336, 5.734], [3.268, 9.58, 4.664], [5.97, 1.144, 2.227], [1.81, 4.822, 0.03], [6.699, 8.62, 3.085], [2.073, 9.868, 9.728], [11.064, 9.345, 7.403], [7.697, 6.388, 8.283], [8.537, 2.51, 4.827], [6.674, 2.295, 8.149], [9.462, 7.045, 2.683], [3.56, 2.915, 6.999], [7.745, 10.124, 8.931], [2.871, 1.564, 0.713], [4.958, 9.687, 0.269]], "O": [[8.282, 8.265, 1.528], [10.938, 10.148, 2.726], [1.543, 2.3, 2.939], [10.482, 2.621, 8.517], [8.793, 10.339, 10.896], [8.692, 8.331, 4.043], [4.678, 8.357, 3.83], [6.504, 11.08, 7.715], [0.551, 5.416, 6.343], [10.894, 7.791, 1.452], [2.566, 6.403, 1.194], [6.878, 4.428, 8.436], [9.675, 3.87, 5.772], [10.122, 1.324, 4.349], [3.939, 9.072, 9.431], [4.833, 5.364, 2.378], [0.459, 9.265, 10.821], [5.35, 6.757, 8.399], [9.466, 5.476, 7.781], [6.864, 3.971, 4.672], [6.801, 6.645, 3.236], [8.862, 5.522, 3.985], [2.565, 0.7, 9.947], [2.787, 6.367, 4.106], [10.998, 6.632, 4.242], [3.922, 1.549, 2.712], [2.738, 6.669, 6.854], [7.962, 6.624, 6.161], [0.503, 5.271, 9.746], [9.807, 9.22, 8.9], [6.445, 9.486, 10.18], [9.109, 3.169, 10.858], [3.516, 3.59, 0.862], [0.221, 4.614, 1.401], [3.01, 2.568, 5.133], [5.569, 4.87, 10.912], [4.462, 11.12, 4.843], [7.642, 1.209, 1.199], [1.487, 2.782, 10.753], [10.782, 0.808, 10.416], [6.087, 3.35, 1.904], [10.255, 1.805, 1.624], [7.491, 8.479, 7.688], [3.208, 5.338, 9.71], [2.354, 8.646, 2.861], [0.908, 11.049, 8.172], [9.384, 10.163, 6.453], [6.936, 1.21, 4.028], [4.272, 4.656, 7.176], [2.853, 9.477, 0.489], [8.588, 3.309, 2.884], [8.631, 5.43, 1.534], [1.79, 2.97, 7.989], [1.717, 8.508, 8.273], [1.493, 0.214, 1.417], [6.022, 10.246, 2.066], [5.053, 7.957, 1.362], [1.978, 0.191, 4.15], [7.882, 1.194, 9.442], [6.859, 9.567, 5.058], [8.518, 7.105, 9.922], [4.698, 0.648, 0.478], [4.806, 2.88, 8.972], [10.203, 7.739, 6.418], [4.09, 9.021, 6.542], [1.52, 8.733, 5.539], [5.229, 1.88, 6.705], [7.741, 1.862, 6.51]], "Si": [[4.958, 4.279, 1.142], [2.764, 1.636, 3.868]], "Ta": [[3.769, 7.029, 2.459], [0.161, 0.901, 2.964], [1.514, 6.833, 5.344], [3.751, 7.867, 7.892], [9.709, 5.762, 5.691], [9.687, 3.821, 1.355], [1.136, 9.343, 1.557], [8.378, 8.66, 5.947], [7.13, 4.793, 3.101], [4.876, 4.852, 9.031], [8.975, 1.149, 11.031], [0.827, 1.628, 9.2]]}}, "structure_relaxed_by_dft": {"cubic_cell_side_angstrom": 11.004, "positions_angstrom": {"Hf": [[9.479, 8.308, 10.802], [0.035, 4.365, 7.972], [6.143, 0.306, 5.662], [3.29, 9.587, 4.552], [5.769, 1.039, 2.42], [1.717, 4.831, 0.053], [6.709, 8.457, 2.996], [2.083, 9.804, 9.623], [11.0, 9.272, 7.24], [7.595, 6.299, 8.159], [8.508, 2.51, 4.863], [6.509, 2.198, 8.1], [9.411, 6.832, 2.619], [3.469, 2.894, 6.952], [7.719, 9.999, 8.834], [2.775, 1.596, 0.737], [4.943, 9.57, 0.276]], "O": [[8.214, 8.068, 1.494], [10.804, 9.942, 2.718], [1.398, 2.333, 2.826], [10.281, 2.592, 8.426], [8.703, 10.159, 10.825], [8.677, 8.173, 3.956], [4.617, 8.255, 3.792], [6.433, 10.946, 7.649], [0.681, 5.474, 6.333], [10.817, 7.618, 1.384], [2.534, 6.397, 1.172], [6.761, 4.364, 8.313], [9.771, 3.811, 5.799], [10.055, 1.268, 4.398], [3.983, 9.156, 9.292], [4.84, 5.259, 2.358], [0.48, 9.14, 10.675], [5.295, 6.748, 8.3], [9.374, 5.457, 7.673], [6.782, 3.887, 4.726], [6.686, 6.526, 3.363], [8.802, 5.359, 3.95], [2.514, 0.755, 9.861], [2.776, 6.128, 3.999], [10.922, 6.539, 4.155], [3.796, 1.756, 2.673], [2.972, 6.792, 6.583], [7.894, 6.539, 6.044], [0.424, 5.263, 9.645], [9.75, 9.098, 8.771], [6.426, 9.323, 10.066], [8.943, 3.099, 10.765], [3.427, 3.604, 0.807], [0.106, 4.703, 1.454], [2.851, 2.676, 5.088], [5.534, 4.785, 10.768], [4.636, 0.048, 4.329], [7.422, 1.132, 1.25], [1.339, 2.787, 10.7], [10.608, 0.753, 10.323], [5.979, 3.218, 1.909], [10.052, 1.709, 1.639], [7.424, 8.376, 7.573], [3.125, 5.34, 9.617], [2.329, 8.51, 2.905], [0.926, 10.943, 8.064], [9.319, 10.08, 6.349], [7.018, 1.17, 4.046], [4.175, 4.641, 7.07], [2.853, 9.286, 0.485], [8.454, 3.202, 2.909], [8.373, 5.292, 1.538], [1.716, 2.984, 7.937], [1.828, 8.441, 8.14], [1.485, 0.15, 1.434], [5.995, 10.079, 2.034], [5.092, 7.81, 1.345], [1.967, 0.289, 4.131], [7.725, 1.148, 9.396], [6.806, 9.426, 4.963], [8.426, 6.973, 9.8], [4.579, 0.608, 0.574], [4.657, 2.865, 8.863], [10.138, 7.653, 6.312], [4.15, 9.286, 6.424], [1.511, 8.724, 5.461], [5.059, 1.748, 6.608], [7.63, 1.839, 6.495]], "Si": [[4.91, 4.184, 1.108], [2.624, 1.793, 3.799]], "Ta": [[3.773, 6.936, 2.46], [0.116, 0.812, 2.957], [1.572, 6.798, 5.223], [3.824, 7.998, 7.72], [9.663, 5.717, 5.621], [9.525, 3.743, 1.379], [1.141, 9.154, 1.531], [8.314, 8.553, 5.839], [6.963, 4.678, 3.114], [4.781, 4.859, 8.915], [8.774, 1.084, 0.013], [0.731, 1.617, 9.139]]}}, "run_times": ["melt and quench on the learned potential PET-MAD-S 1.6 (with VASP's single points, to correct its pressure), 6 runs (99 to 102 atoms): 3,891 to 9,817 s each on 4 vCPUs (AMD EPYC, Intel Xeon).", "r²SCAN+rVV10 relaxation in VASP, 6 runs (99 to 102 atoms): 421 to 1,571 s each on 16 vCPUs (AMD EPYC, Intel Xeon).", "r²SCAN response to a field in VASP, 4 runs (99 to 102 atoms): 1,094 to 1,932 s each on 16 vCPUs (AMD EPYC, Intel Xeon).", "r²SCAN+rVV10 force constants in VASP, 4 runs (99 to 102 atoms): 773 to 1,303 s each on 16 vCPUs (AMD EPYC, Intel Xeon).", "r²SCAN+rVV10 elastic constants in VASP, 6 runs (99 to 102 atoms): 807 to 1,632 s each on 16 vCPUs (AMD EPYC, Intel Xeon).", "HSE06 levels in VASP, 4 runs (99 to 102 atoms): 200 to 330 s each on 16 vCPUs (AMD EPYC, Intel Xeon).", "r²SCAN optical spectrum in VASP, 4 runs (99 to 102 atoms): 639 to 1,158 s each on 16 vCPUs (AMD EPYC, Intel Xeon)."]}